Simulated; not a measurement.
{"formula": "BaCaFe4O8", "space_group": "P-31m", "property": "infrared spectrum", "method": {"name": "PBEsol+U (U = 3.5 eV on Fe), from the harmonic vibrations at Γ and the Born charges", "program": "dft", "known_error": "In our tests of r²SCAN on 200 measured infrared and Raman lines of 41 crystals, half of the frequencies were within 1.6% and nine in ten within 7%, soft ones worst, but no intensity was compared with a measurement; none of those tests was in PBEsol+U."}, "notes": ["By symmetry, the optical modes are 3A1g + 6Eg, seen in Raman spectra alone; 5A2u + 7Eu, seen in infrared spectra alone; and 2A1u + 3A2g, seen in neither.", "The lines are at their harmonic, transverse frequencies. Stability away from Γ wasn't calculated. Only some are described one by one, mostly the strongest. Intensities are areas, averaged over directions and for a mole of the formula as it's written. A relative one has the largest as 100. Brackets give the direction of the field that is absorbed. Only the main shares of the kinetic energy are given. A line with no motion named may still stretch bonds.", "The remaining notes are on the crystal's structure and ground state.", "In our tests on oxides, the gap in r²SCAN with a U missed measured ones by 0.5 eV on average, and was about as often too wide as too narrow.", "r²SCAN+U can choose the wrong magnetic order, or give one to a crystal that really has none."], "structure": {"cell": {"a": 5.421, "c": 7.695}, "sites": [["Ba", "1a", 0, 0, 0], ["Ca", "1b", 0, 0, 0.5], ["Fe", "4h", "1/3", "2/3", 0.2403], ["O", "2c", "1/3", "2/3", 0], ["O", "6k", 0.3319, 0, 0.3031]], "relaxed_in": "r²SCAN+U (U = 2.5 eV on Fe)", "starting_structure": "a measured one from the Crystallography Open Database"}, "values": {"infrared_active_lines": 12, "strongest_line_cm-1": 592, "its_intensity_km_per_mol": 3213, "total_intensity_km_per_mol": 8787, "highest_polar_longitudinal_frequency_cm-1": 809, "lines": [{"frequency_cm-1": 55, "symmetry": "Eu (⊥ c)", "relative_intensity": 9, "raman_active": false, "kinetic_energy": "Ba 62%, O 28%"}, {"frequency_cm-1": 100, "symmetry": "A2u (∥ c)", "relative_intensity": 3, "raman_active": false, "kinetic_energy": "Ba 71%, Fe 15%"}, {"frequency_cm-1": 186, "symmetry": "Eu (⊥ c)", "relative_intensity": 15, "raman_active": false, "kinetic_energy": "Ca 65%, O 25%"}, {"frequency_cm-1": 225, "symmetry": "Eu (⊥ c)", "relative_intensity": 10, "raman_active": false, "kinetic_energy": "O 52%, Fe 46%"}, {"frequency_cm-1": 235, "symmetry": "A2u (∥ c)", "relative_intensity": 8, "raman_active": false, "kinetic_energy": "O 73%, Fe 24%"}, {"frequency_cm-1": 265, "symmetry": "A2u (∥ c)", "relative_intensity": 14, "raman_active": false, "kinetic_energy": "Ca 88%"}, {"frequency_cm-1": 489, "symmetry": "A2u (∥ c)", "relative_intensity": 37, "raman_active": false, "kinetic_energy": "O 90%", "motion": "stretches Fe–O"}, {"frequency_cm-1": 511, "symmetry": "Eu (⊥ c)", "relative_intensity": 64, "raman_active": false, "kinetic_energy": "O 71%, Fe 29%", "motion": "stretches Fe–O"}, {"frequency_cm-1": 592, "symmetry": "Eu (⊥ c)", "relative_intensity": 100, "raman_active": false, "kinetic_energy": "O 82%, Fe 18%", "motion": "stretches Fe–O"}, {"frequency_cm-1": 787, "symmetry": "A2u (∥ c)", "relative_intensity": 14, "raman_active": false, "kinetic_energy": "O 91%", "motion": "stretches Fe–O"}], "all_absorbing_lines_cm-1": [55, 100, 125, 186, 225, 235, 265, 274, 489, 511, 592, 787], "their_relative_intensities": [9, 3, 0, 15, 10, 8, 14, 0, 37, 64, 100, 14]}, "ground_state": {"method": "r²SCAN+U", "program": "dft", "energy_above_hull_meV_per_atom": 0, "magnetic_order": "antiferromagnetic"}, "notes_on_the_results": {"notes": ["Perturbation theory here doesn't take r²SCAN+U with spin, so the crystal was relaxed again in PBEsol+U, with a U of 3.5 eV on Fe. These results are for that crystal, and the structure that is given is the one from which it began. The new cell is 1.7% smaller, and its gap on the k-mesh is 2.99 eV.", "The Born charges, as means over directions and each element's atoms, are 2.50 for Ba, 3.06 for Ca, 2.58 for Fe and −1.99 for O."]}, "run_times": {"this_property": ["PBEsol+U single point, 2 runs (14 atoms, spin-polarised): 8 s (48 k-points) and 36 s (245 k-points) on 4 vCPUs (AMD EPYC).", "PBEsol+U relaxation (14 atoms, 48 k-points, spin-polarised, 5 steps): 20 s on 4 vCPUs (AMD EPYC).", "PBEsol+U single point with band energies, 3 runs (14 atoms, 245 k-points, spin-polarised): from 21 s (bands at 19 k-points) to 27 s (bands at 77 k-points) on 16 vCPUs (AMD EPYC), summing to 75 s.", "PBEsol+U DFPT Γ-point phonons, permittivity and Born charges with their ground state (14 atoms, 81 k-points, spin-polarised): 4.3 min on 16 vCPUs (AMD EPYC).", "Together these used 93 vCPU-minutes."]}}